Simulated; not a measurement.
{"formula": "Bi4V2O11", "space_group": "C2", "property": "electric field gradients and quadrupole couplings", "method": {"name": "r²SCAN", "program": "dft", "known_error": "In our tests on 74 crystals, 83 quadrupole couplings of various elements lay typically 10% from the measured ones, and within 25% four times in five, though small ones can be far off."}, "notes": ["The gradients are for atoms at rest. Vzz is the tensor's principal value of largest size. A coupling is the size of eQVzz/h, for the isotope's tabulated quadrupole moment Q (Stone, IAEA, INDC(NDS)-0833, 2021, and for Bi arXiv:2503.19488). A site's number counts its element's sites in the structure's order. The gradients are calculated with harder PAW data than usual, which can change the gradients at elements other than Bi by about a tenth.", "Spin–orbit coupling is left out, which can move the gradients at and beside Bi. In our tests it moved some heavy elements' by next to nothing, and Bi's in Bi₂Se₃ by over half.", "The remaining notes are on the crystal's structure and ground state.", "The gap in r²SCAN is typically 20 to 30% too narrow, by our tests."], "caution": "Some of these results are doubtful; see the notes after them.", "structure": {"cell": {"a": 15.272, "b": 5.555, "c": 11.066, "beta": 90.24}, "sites": [["Bi", "4c", 0.1644, -0.0032, 0.2597], ["Bi", "4c", 0.163, 0.5475, 0.5011], ["Bi", "4c", 0.1675, 0.5839, 0.9893], ["Bi", "4c", 0.1767, 0, 0.7467], ["V", "2a", 0, 0.0407, 0], ["V", "2b", 0, 0.0709, 0.5], ["V", "4c", 0.0067, 0.5108, 0.2226], ["O", "4c", 0.0221, 0.2396, 0.1213], ["O", "4c", 0.0088, 0.2334, 0.3708], ["O", "4c", 0.0268, 0.7161, 0.1131], ["O", "4c", 0.0862, 0.6176, 0.3172], ["O", "4c", 0.0969, 0.9142, 0.5193], ["O", "4c", 0.1083, 0.9613, 0.9603], ["O", "4c", 0.0985, 0.5712, 0.7418], ["O", "4c", 0.2412, 0.2691, 0.1312], ["O", "4c", 0.2438, 0.2598, 0.3741], ["O", "4c", 0.2402, 0.7652, 0.1317], ["O", "4c", 0.2466, 0.7592, 0.3769]], "relaxed_in": "r²SCAN", "starting_structure": "a calculated one from the Materials Project"}, "values": {"sites": {"Bi1": {"Vzz_1e21_V_per_m2": -25.6, "asymmetry": 0.51, "Vzz_axis": "at 31° to its shortest bond (to O)", "isotope": "209Bi", "quadrupole_coupling_size_MHz": 262, "highest_NQR_line_MHz": 42.7}, "Bi2": {"Vzz_1e21_V_per_m2": -32.7, "asymmetry": 0.21, "Vzz_axis": "at 21° to its shortest bond (to O)", "isotope": "209Bi", "quadrupole_coupling_size_MHz": 333, "highest_NQR_line_MHz": 55.4}, "Bi3": {"Vzz_1e21_V_per_m2": -47.7, "asymmetry": 0.54, "Vzz_axis": "at 43° to its shortest bond (to O)", "isotope": "209Bi", "quadrupole_coupling_size_MHz": 486, "highest_NQR_line_MHz": 79.1}, "Bi4": {"Vzz_1e21_V_per_m2": -32.6, "asymmetry": 0.46, "Vzz_axis": "at 41° to its shortest bond (to O)", "isotope": "209Bi", "quadrupole_coupling_size_MHz": 333, "highest_NQR_line_MHz": 54.5}, "V1": {"Vzz_1e21_V_per_m2": -11.7, "asymmetry": 0.12, "isotope": "51V", "quadrupole_coupling_size_MHz": 14.7, "highest_NQR_line_MHz": 3.14}, "V2": {"Vzz_1e21_V_per_m2": 4.18, "asymmetry": 0.66, "isotope": "51V", "quadrupole_coupling_size_MHz": 5.26, "highest_NQR_line_MHz": 1.08}, "V3": {"Vzz_1e21_V_per_m2": -4.03, "asymmetry": 0.64, "isotope": "51V", "quadrupole_coupling_size_MHz": 5.07, "highest_NQR_line_MHz": 1.04}, "O1": {"Vzz_1e21_V_per_m2": 4.58, "asymmetry": 0.5, "isotope": "17O", "quadrupole_coupling_size_MHz": 2.84, "highest_NQR_line_MHz": 0.815}, "O2": {"Vzz_1e21_V_per_m2": 2.77, "asymmetry": 0.55, "isotope": "17O", "quadrupole_coupling_size_MHz": 1.72, "highest_NQR_line_MHz": 0.489}, "O3": {"Vzz_1e21_V_per_m2": -2.76, "asymmetry": 0.73, "isotope": "17O", "quadrupole_coupling_size_MHz": 1.71, "highest_NQR_line_MHz": 0.473}, "O4": {"Vzz_1e21_V_per_m2": 3.25, "asymmetry": 0.65, "isotope": "17O", "quadrupole_coupling_size_MHz": 2.01, "highest_NQR_line_MHz": 0.565}, "O5": {"Vzz_1e21_V_per_m2": 3.45, "asymmetry": 0.5, "isotope": "17O", "quadrupole_coupling_size_MHz": 2.13, "highest_NQR_line_MHz": 0.613}, "O6": {"Vzz_1e21_V_per_m2": 2.25, "asymmetry": 0.64, "isotope": "17O", "quadrupole_coupling_size_MHz": 1.39, "highest_NQR_line_MHz": 0.391}, "O7": {"Vzz_1e21_V_per_m2": -1.25, "asymmetry": 0.72, "isotope": "17O", "quadrupole_coupling_size_MHz": 0.776, "highest_NQR_line_MHz": 0.215}, "O8": {"Vzz_1e21_V_per_m2": -3.38, "asymmetry": 0.79, "isotope": "17O", "quadrupole_coupling_size_MHz": 2.09, "highest_NQR_line_MHz": 0.572}, "O9": {"Vzz_1e21_V_per_m2": -2.21, "asymmetry": 0.72, "isotope": "17O", "quadrupole_coupling_size_MHz": 1.37, "highest_NQR_line_MHz": 0.38}, "O10": {"Vzz_1e21_V_per_m2": -4.29, "asymmetry": 0.94, "isotope": "17O", "quadrupole_coupling_size_MHz": 2.65, "highest_NQR_line_MHz": 0.709}, "O11": {"Vzz_1e21_V_per_m2": -4.11, "asymmetry": 0.65, "isotope": "17O", "quadrupole_coupling_size_MHz": 2.55, "highest_NQR_line_MHz": 0.714}}}, "ground_state": {"method": "r²SCAN", "program": "dft", "energy_above_hull_meV_per_atom": 33, "magnetic_order": "none"}, "notes_on_the_results": {"notes": ["By Löwdin's projections, Bi2's p orbital along the axis of Vzz holds 0.59 electrons, and the two across it 0.50 each on average; Bi3's p orbital along the axis of Vzz holds 0.63 electrons, and the two across it 0.50 each on average; Bi4's p orbital along the axis of Vzz holds 0.60 electrons, and the two across it 0.51 each on average. These counts move charge from anions to cations, so they compare only between sites with like neighbours, and to about 0.03 electron. In our tests an imbalance of under 0.2 electron followed the gradient poorly.", "Where the asymmetry is near 1, Vzz's sign and axis say little.", "The remaining notes are on the crystal's structure and ground state.", "The crystal's relaxation moved far from the starting structure.", "Such an estimate is often off by about 10 meV per atom. The estimate rests on a structure that a learned potential relaxed, and DFT didn't.", "Another structure of this formula, one from the Materials Project in space group P2_1/c, lies 27 meV per atom below the crystal."]}, "run_times": {"this_property": ["r²SCAN single point with electric field gradients (34 atoms, 96 k-points, 800 eV cutoff): 2.2 min on 16 vCPUs (Intel Xeon).", "r²SCAN single point (34 atoms, 96 k-points): 59 s on 16 vCPUs (Intel Xeon).", "Together these used 51 vCPU-minutes."]}}